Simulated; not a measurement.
{"formula": "V3Co3Pt2", "space_group": "Pmmm", "property": "electric field gradients and quadrupole couplings", "method": {"name": "r²SCAN", "program": "dft", "known_error": "These runs use the DFT code's usual PAW data, as the ground state did."}, "notes": ["The gradients are for atoms at rest. Vzz is the tensor's principal value of largest size. A coupling is the size of eQVzz/h, for the isotope's tabulated quadrupole moment Q (Stone, IAEA, INDC(NDS)-0833, 2021). A site's number counts its element's sites in the structure's order.", "Spin–orbit coupling is left out, which can move the gradients at and beside Pt. In our tests it moved some heavy elements' by next to nothing, and Bi's in Bi₂Se₃ by over half.", "We haven't compared a gradient at Pt with measurement, so the known error doesn't cover it.", "The gradients are those of the magnetic state, whose order, uneven filling of the orbitals or slight distortion can give a site a gradient or an asymmetry that the structure's symmetry forbids. Where it makes a site's atoms differ, the largest is given. An NQR line leaves out the hyperfine field of that order, which would split it.", "The remaining notes are on the crystal's structure and ground state.", "r²SCAN puts the magnetic metals Cr, Fe and Co too low in energy beside many of their compounds, so one that has been made can seem unstable, most of all where that element is among its competing phases.", "r²SCAN can give a metal moments that are too large, or that the real one lacks, and can choose the wrong order."], "values": {"sites": {"V1": {"Vzz_1e21_V_per_m2": 2.61, "asymmetry": 0.19, "isotope": "51V", "quadrupole_coupling_size_MHz": 3.28, "highest_NQR_line_MHz": 0.7}, "V2": {"Vzz_1e21_V_per_m2": -1.03, "asymmetry": 0.03, "isotope": "51V", "quadrupole_coupling_size_MHz": 1.3, "highest_NQR_line_MHz": 0.278}, "Co1": {"Vzz_1e21_V_per_m2": 4.43, "asymmetry": 0.08, "isotope": "59Co", "quadrupole_coupling_size_MHz": 45.0, "highest_NQR_line_MHz": 9.63}, "Co2": {"Vzz_1e21_V_per_m2": 2.8, "asymmetry": 0.0, "isotope": "59Co", "quadrupole_coupling_size_MHz": 28.5, "highest_NQR_line_MHz": 6.1}, "Co3": {"Vzz_1e21_V_per_m2": 4.33, "asymmetry": 0.73, "isotope": "59Co", "quadrupole_coupling_size_MHz": 44.0, "highest_NQR_line_MHz": 8.9}, "Pt": {"Vzz_1e21_V_per_m2": -2.98, "asymmetry": 0.67, "Vzz_axis": "along c"}}}, "structure": {"cell": {"a": 3.735, "b": 3.696, "c": 7.427}, "sites": [["V", "1a", 0, 0, 0], ["V", "2s", 0.5, 0, 0.2575], ["Co", "1c", 0, 0, 0.5], ["Co", "1f", 0.5, 0.5, 0], ["Co", "1h", 0.5, 0.5, 0.5], ["Pt", "2r", 0, 0.5, 0.2555]], "relaxed_in": "r²SCAN", "starting_structure": "a calculated one from the Alexandria database"}, "ground_state": {"method": "r²SCAN", "program": "dft", "energy_above_hull_meV_per_atom": 88, "magnetic_order": "ferrimagnetic"}, "notes_on_the_results": {"notes": ["By Löwdin's projections in the DFT code, Pt's d orbitals hold 8.92 electrons, and dxy + dx²−y² − (dxz + dyz)/2 − dz² is −0.03, with z along the axis of Vzz. These counts move charge from anions to cations, so they compare only between sites with like neighbours, and to about 0.03 electron. A positive imbalance makes Vzz more positive, but uneven p orbitals, which aren't counted, often outweigh it.", "The gradient at Pt is what is left of large parts that cancel.", "At V1, V2, Co1, Co2 and Co3, a coarser mesh of k-points may change the gradient by up to a quarter, or by 0.04 × 10²¹ V/m² where it is small."]}, "run_times": {"this_property": ["r²SCAN single point with electric field gradients (8 atoms, 3,840 k-points, spin-polarised): 1.7 min on 16 vCPUs (Intel Xeon).", "r²SCAN single point with electric field gradients on a coarser k-mesh as a check (8 atoms, 1,728 k-points, spin-polarised): 88 s on 16 vCPUs (Intel Xeon).", "r²SCAN single point (8 atoms, 900 k-points, spin-polarised): 71 s on 16 vCPUs (Intel Xeon).", "Together these used 70 vCPU-minutes."]}}